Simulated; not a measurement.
{"formula": "BeS0.492Se0.508", "space_group": "F-43m", "property": "random alloy", "of": {"alloy": "BeS1-xSex", "x": 0.508}, "method": {"name": "r²SCAN on a special quasirandom cell of 130 atoms, at 0 K and without the entropy of mixing; the gap is HSE06's without spin–orbit coupling, self-consistent on one k-point, plus what a dense mesh adds in the end members, and with degenerate band edges averaged", "program": "The DFT code, and icet 4.0 for the arrangement", "known_error": "In our tests on 14 alloys of tetrahedral semiconductors, the gap (with spin–orbit coupling, where that was calculated) was on average 0.2 eV narrower than the measured one (mostly at low temperature); outside the nitrides the bowing was on average 0.1 eV off, and usually too small; and six alloys' interaction parameters lay on average 0.03 eV from those fitted to phase diagrams, usually above."}, "notes": ["The distances are means over each shared site's 4 nearest atoms.", "The formation energy is relative to hcp Be, orthorhombic S₈ and trigonal Se.", "Our list of phases has no other structure of this formula, so none was compared."], "structure": {"cell": {"a": 5.017}, "sites": [["Be", "4a", 0, 0, 0], [{"S": 0.492, "Se": 0.508}, "4c", 0.25, 0.25, 0.25]], "relaxed_in": "r²SCAN", "starting_structure": "one between the relaxed BeS and BeSe, both begun in the structure of BeS, which is a measured one from the Crystallography Open Database"}, "values": {"band_gap_eV": 3.65, "band_gap_with_spin_orbit_eV": 3.55, "gap_type": "indirect", "valence_top_at": "Γ", "conduction_bottom_at": "X", "bowing_at_this_x_eV": 0.55, "bowing_with_spin_orbit_eV": 0.61, "end_members_gaps_in_this_structure_eV": {"BeS": 4.09, "BeSe": 3.49}, "mixing_energy_meV_per_atom": 13.4, "interaction_parameter_eV_per_shared_site": 0.107, "formation_energy_eV_per_atom": -1.065, "density_g_per_cm3": 3.41, "volume_Å3_per_atom": 15.79, "volume_above_vegards_law_percent": 0.0, "mean_nearest_neighbour_distances_Å": {"Be–S": 2.13, "Be–Se": 2.22}}, "ground_state": {"method": "r²SCAN", "program": "dft", "energy_above_hull_meV_per_atom": 13}, "notes_on_the_results": {"notes": ["The gap with spin–orbit coupling is HSE06's, less the 0.10 eV that the coupling takes from r²SCAN's gap in this cell.", "The structure is the supercell's average, in BeS's symmetry, and the atoms lie up to 0.13 Å from its sites. A learned potential took the relaxation's first steps, and DFT finished it."]}, "run_times": {"this_property": ["r²SCAN single point, 6 runs (2 atoms): from 3 s (10×10×10 k-mesh) to 8 s (520 k-points) on 4 vCPUs, summing to 31 s.", "r²SCAN relaxation, 2 runs (2 atoms, 7×7×7 k-mesh): 3 s (2 steps) and 5 s (4 steps) on 4 vCPUs.", "r²SCAN relaxation (130 atoms, 2×2×2 k-mesh, 3 steps): 71 s on 16 vCPUs (AMD EPYC).", "r²SCAN single point with band energies, 9 runs (2 atoms): from 3 s (7×7×7 k-mesh, bands at 13 k-points) to 6 s (7×7×7 k-mesh, bands at 11 k-points) on 4 vCPUs, summing to 36 s.", "r²SCAN single point with band energies (130 atoms, 1 k-point, bands at 4 k-points): 32 s on 16 vCPUs (AMD EPYC).", "The learned potential PET-MAD, first guess at the structure, which DFT may not use (2 atoms): 12 s on 4 vCPUs (AMD EPYC).", "The learned potential PET-MAD, relaxations of the shaken end members, with the choice of their supercell (130 atoms): 83 s on 4 vCPUs (AMD EPYC).", "HSE06 single point with band energies, 4 runs (2 atoms, bands at 2 k-points): from 5 s (6×6×6 k-mesh) to 9 s (65 k-points) on 16 vCPUs, summing to 25 s.", "icet and the learned potential PET-MAD, search for a special quasirandom structure, and its relaxation to start DFT from (130 atoms): 61 s on 4 vCPUs (AMD EPYC).", "r²SCAN+SOC single point with band energies, 2 runs (2 atoms, 65 k-points, bands at 2 k-points): 4 to 5 s each on 4 vCPUs (AMD EPYC).", "r²SCAN+SOC single point with band energies (130 atoms, 1 k-point, bands at 2 k-points): 96 s on 16 vCPUs (AMD EPYC).", "HSE06 single point with unfolded bands (130 atoms, 1 k-point, bands at 2 k-points): 12 min on 16 vCPUs (AMD EPYC).", "Together these used 4.5 vCPU-hours.", "Its runs, timed or not, include those on its pure end members."]}}